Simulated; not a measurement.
{"formula": "CaSc2O4", "space_group": "Fd-3m", "property": "lattice thermal conductivity", "of": {"temperature_K": 600}, "method": {"name": "the phonons' Boltzmann equation with three-phonon, four-phonon and isotope scattering, and wave-like tunnelling between branches, on forces from r²SCAN", "program": "The DFT code, phono3py 4.13 and FourPhonon 1.3, with our own scripts for the force constants", "known_error": "In our test of r²SCAN near 300 K on 7 crystals with such strongly damped phonons, it was typically a factor of 1.4 from the measured value, and mostly too low."}, "notes": ["The crystal is taken as perfectly ordered, and any mixing of its elements on one kind of site, as in a solid solution, would usually lower the conductivity, and greatly if their masses differ widely.", "The conductivity is a mean over directions, for the perfect lattice as it is at 0 K, whether or not that survives to this temperature.", "The force constants were fitted to the forces in 44 randomly displaced supercells, with Born charges found by perturbation theory with r²SCAN.", "The strongest bonds set the cubic forces' share, which says little of a loosely held atom.", "The carriers' medians are weighted by the heat that each mode carries, and that of the free path needn't be the product of the other two. These medians follow whichever modes still carry the heat, so more scattering can raise them.", "Branches are counted from the lowest at each wavevector.", "The phonons' mesh has 729 wavevectors, and a listed mode's share of the heat is that of all its equivalent wavevectors together. The modes nearest Γ also stand for the longer waves that the mesh misses, so their shares, and those of the lowest frequencies, depend on the mesh.", "Tunnelling between branches is in the conductivity, and is left out of the shares of the heat and of the medians.", "Wavevectors q are in the reciprocal axes of the conventional cell.", "The remaining notes are on the crystal's structure and ground state.", "The gap in r²SCAN is typically 20 to 30% too narrow, by our tests."], "caution": "Some of these results are doubtful; see the notes after them.", "values": {"conductivity_W_per_m_K": 6.5, "isotopically_pure_conductivity_W_per_m_K": 6.5, "conductivity_in_100_nm_grains_W_per_m_K": 4.9, "frequency_below_which_heat_is_carried_in_100_nm_grains_cm-1": {"50%": 103, "90%": 290}, "percent_of_heat_by_the_lowest_three_branches_in_100_nm_grains": 72, "lattice_thermal_diffusivity_mm2_per_s": 2.2, "isochoric_heat_capacity_MJ_per_m3_K": 2.91, "heat_carriers": {"median_free_path_nm": 27, "median_speed_km_per_s": 4.1, "median_lifetime_ps": 4.7, "percent_of_heat_capacity_that_carries_half_the_heat": 0.88}, "frequency_below_which_heat_is_carried_cm-1": {"50%": 87, "90%": 244}, "percent_of_heat_by_frequency_cm-1": {"0 to 50": 15, "50 to 100": 44, "100 to 150": 21, "150 to 200": 5, "200 to 250": 6, "250 to 300": 3, "300 to 350": 2, "over 350": 5}, "percent_of_heat_by_branch": {"1": 25, "2": 32, "3": 23, "4": 1, "5": 2, "6": 2, "7 to 42": 16}, "modes_that_carry_the_most_heat": [{"branch": 3, "at": "q = (1/9, 1/9, 1/9)", "equivalent_wavevectors": 8, "frequency_cm-1": 60, "speed_km_per_s": 8.4, "lifetime_ps": 14, "percent_of_heat": 7.7}, {"branch": 3, "at": "q = (1/3, 1/9, 1/9)", "equivalent_wavevectors": 24, "frequency_cm-1": 106, "speed_km_per_s": 7.4, "lifetime_ps": 4.5, "percent_of_heat": 4.0}, {"branch": 2, "at": "q = (1/9, 1/9, 1/9)", "equivalent_wavevectors": 8, "frequency_cm-1": 25, "speed_km_per_s": 3.5, "lifetime_ps": 38, "percent_of_heat": 3.7}, {"branch": 1, "at": "q = (1/9, 1/9, 1/9)", "equivalent_wavevectors": 8, "frequency_cm-1": 25, "speed_km_per_s": 3.5, "lifetime_ps": 38, "percent_of_heat": 3.7}, {"branch": 3, "at": "q = (2/9, 0, 0)", "equivalent_wavevectors": 6, "frequency_cm-1": 60, "speed_km_per_s": 7.3, "lifetime_ps": 12, "percent_of_heat": 3.6}, {"branch": 1, "at": "q = (1/3, 1/9, 1/9)", "equivalent_wavevectors": 24, "frequency_cm-1": 53, "speed_km_per_s": 4.6, "lifetime_ps": 9.6, "percent_of_heat": 3.4}, {"branch": 2, "at": "q = (1/3, 1/9, 1/9)", "equivalent_wavevectors": 24, "frequency_cm-1": 58, "speed_km_per_s": 4.1, "lifetime_ps": 11, "percent_of_heat": 3.0}, {"branch": 2, "at": "q = (1/3, 1/3, 1/9)", "equivalent_wavevectors": 24, "frequency_cm-1": 78, "speed_km_per_s": 4.8, "lifetime_ps": 7.7, "percent_of_heat": 2.7}], "heat_capacity_weighted_anharmonic_linewidth_percent_of_frequency": 4.1, "cubic_forces_at_classical_thermal_displacements_percent_of_harmonic": 21, "four_phonon_percent_of_heat_carrying_phonons_scattering": 6, "tunnelling_percent_of_conductivity": 13}, "structure": {"origin_choice": 2, "cell": {"a": 9.068}, "sites": [["Ca", "8a", 0.125, 0.125, 0.125], ["Sc", "16d", 0.5, 0.5, 0.5], ["O", "32e", 0.2662, 0.2662, 0.2662]], "relaxed_in": "r²SCAN", "starting_structure": "a calculated one from the Open Quantum Materials Database"}, "ground_state": {"method": "r²SCAN", "program": "dft", "energy_above_hull_meV_per_atom": 25, "magnetic_order": "none"}, "notes_on_the_results": {"notes": ["The conductivity would be 6% higher without four-phonon scattering, and unchanged in the relaxation-time approximation.", "Our own correction for the longest sound waves, which phono3py's mesh samples poorly, gives 11% of the conductivity.", "The grains' walls are taken to scatter every phonon. The conductivity in grains includes 0.82 W/(m K) of tunnelling, which was calculated again with the walls' scattering added to the modes' widths.", "Tunnelling isn't calculated again for the mean values without four-phonon scattering and with one isotope of each element, but is held at 0.86 W/(m K).", "By the fitted force constants, the lowest optical mode at Γ is 158 cm⁻¹, with 87% of its kinetic energy on Sc and 13% on O; and the lowest mode of the waves that double the cell, at L, is 89 cm⁻¹, moving the atoms mostly across the wavevector, with 52% of its kinetic energy on Sc, 34% on O and 14% on Ca. A mode can be low because its atoms are heavy, so these shares needn't show which atom is held most loosely.", "At 600 K its phonons are strongly damped. Heat then also shifts their frequencies, which is left out, and can change the value by a third or more.", "A separate calculation of its harmonic spectrum, by frozen waves, found no imaginary mode at its own wavevectors.", "The remaining notes are on the crystal's structure and ground state.", "The crystal lies 25 meV per atom above another structure of this formula, a measured one (COD 1528585) in space group Pnma."]}, "run_times": {"this_property": ["Drawing of randomly displaced supercells: 1 s on 4 vCPUs (AMD EPYC).", "r²SCAN single point, 16 runs: from 17 s (42 atoms, 4 k-points) to 27 s (42 atoms, 2×2×2 k-mesh) on 4 vCPUs (AMD EPYC), summing to 6.0 min.", "r²SCAN single point, 32 runs: from 6 s (70 atoms, 4 k-points) to 36 s (70 atoms, 12 k-points) on 16 vCPUs, summing to 7.2 min.", "r²SCAN DFPT permittivity and Born charges with their ground state (14 atoms, 4×4×4 k-mesh, further k-points of its own for the field's response): 19 s on 4 vCPUs (AMD EPYC).", "phono3py and FourPhonon, phonon Boltzmann transport with three-phonon scattering and randomly sampled four-phonon processes, after a fit of force constants to given forces (14 atoms, 729 three-phonon q-points): 96 s on 16 vCPUs (Intel Xeon).", "Together these used 2.8 vCPU-hours."]}}